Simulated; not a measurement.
{"formula": "SrB2S4", "space_group": "P2_1/c", "property": "point defect", "of": {"defect": "S on B's site", "site": ["B", "4e", 0.2709, 0.7278, 0.8202]}, "method": {"name": "r²SCAN supercell at one k-point, searched from several starting structures in PBEsol, corrected for its size, and set against HSE06's band edges", "program": "VASP 6.6.1, with our DFT code for the band edges and the permittivity, and pydefect 0.10.1 for the correction", "known_error": "This sort of defect wasn't checked systematically, but donors' levels deeper than 0.1 eV were 0.4 eV from measured ones on average, and anion vacancies' 0.6 eV, and localised holes were up to 0.8 eV too deep; formation energies were 0.5 eV off for Schottky and Frenkel pairs, nearly all in halides, and a like calculation of neutral oxygen vacancies was 0.8 eV off."}, "notes": ["The remaining notes are on the crystal's structure and ground state.", "The gap in r²SCAN is typically 20 to 30% too narrow, by our tests."], "caution": "Some of these results are doubtful; see the notes after them.", "structure": {"cell": {"a": 6.512, "b": 14.204, "c": 6.12, "beta": 109.98}, "sites": [["Sr", "4e", 0.1889, 0.1032, 0.3043], ["B", "4e", 0.2709, 0.7278, 0.8202], ["B", "4e", 0.4657, 0.5839, 0.5689], ["S", "4e", 0.0857, 0.7389, 0.0062], ["S", "4e", 0.2673, 0.0075, 0.8563], ["S", "4e", 0.3708, 0.5998, 0.8301], ["S", "4e", 0.4724, 0.1957, 0.0609]], "relaxed_in": "r²SCAN", "starting_structure": "a measured one from the Crystallography Open Database"}, "values": {"host_band_gap_eV": 3.83, "stable_charges": [3, 2, 1, 0, -1, -3], "further_charges_may_be_stable": true, "transition_levels": [{"charges": "+3/+2", "above_valence_band_eV": 0.29, "below_conduction_band_eV": 3.54}, {"charges": "+2/+1", "above_valence_band_eV": 0.58, "below_conduction_band_eV": 3.25}, {"charges": "+1/0", "above_valence_band_eV": null, "below_conduction_band_eV": null}, {"charges": "0/-1", "above_valence_band_eV": 1.5, "below_conduction_band_eV": 2.33, "kind": "hole localised at the defect"}, {"charges": "-1/-3", "above_valence_band_eV": 2.18, "below_conduction_band_eV": 1.65}], "formation_energy_with_fermi_level_at_valence_band_top_eV": {"+3": 1.07, "+2": 1.36, "+1": 1.94, "0": 2.73, "-1": 4.22, "-2": 6.44, "-3": 8.58}, "formation_energy_with_fermi_level_in_mid_gap_eV": 2.31, "growth_for_these_energies": {"favours_the_defect": "most", "chemical_potentials_from_elements_at_0_K_eV": {"S": -0.07, "B": -1.24}, "in_equilibrium_with": ["solid Sr₃B₂S₆ from the Materials Project", "solid BS₂"]}, "opposite_growth": {"chemical_potentials_from_elements_at_0_K_eV": {"S": -0.73, "B": -0.24}, "in_equilibrium_with": ["solid Sr₃B₂S₆ from the Materials Project", "solid B₆S from our own calculations"], "adds_to_formation_energy_eV": 1.66}, "unpaired_electrons": {"+3": 0, "+2": 1, "+1": 0, "0": 1, "-1": 0, "-3": 0}, "capture_of_a_carrier": {"charge_before": -3, "captures": "hole", "zero_phonon_line_eV": 2.14, "relaxation_energy_eV": 0.52, "mean_phonon_energy_meV": 33, "huang_rhys_factor": 15.8, "classical_barrier_to_nonradiative_capture_eV": 1.27, "emission_peak_if_radiative_eV": 1.62, "emission_width_at_300_K_eV": 0.41}}, "ground_state": {"method": "r²SCAN", "program": "our DFT code", "energy_above_hull_meV_per_atom": 0, "magnetic_order": "none"}, "notes_on_the_results": {"notes": ["Charges from +3 to −3 were calculated, in a supercell of 84 atoms whose images lie 10.3 Å apart. There, at one mean-value k-point, away from Γ, VASP relaxed 29 defect structures with PBEsol, and then, with r²SCAN, the best at each charge that the defect held. A relaxation stops, often at its first step in the second functional, once it is predicted to gain under 4 meV more in the first or 8 meV in the second, and that gain is counted. One that runs out of steps may have up to 50 meV left. The size correction (after Kumagai and Oba) uses a static permittivity of 8.4 to 10.9 by axis. Of two sites it is on the one that is lowest at a charge of +3, by 0.11 eV in PBEsol. Its other charges were started only there, and on another site its levels may differ.", "Aligned by the mean electrostatic potential, HSE06's valence-band top lies 0.42 eV below r²SCAN's, and its conduction-band bottom 0.27 eV above r²SCAN's, whose gap is 3.13 eV with the supercell's settings. Unless it is said below, a deep level stays put while those edges move, so its depth changes by that edge's shift.", "The level (+1/0) isn't settled, since if the localised hole comes out too deep, it comes out too near the valence band. The crossing (+1/−1) doesn't depend on that, and lies 1.14 eV above the valence-band top. At the level (0/−1) the hole is localised on a pair of S that were 3.23 Å apart. Its energy is taken from the orbital that it empties, in the distorted cell with that orbital filled, since r²SCAN would spread it out, and moves with the valence-band top from r²SCAN to HSE06. The level (−1/−3) takes more than one electron at once, but there the charge −2 lies 0.04 eV higher, so near that a negative U isn't shown.", "At a charge of +3, it has 3 S at 2.08 Å, where B had 4 S at 1.92 to 1.95 Å (of which 1 S is now 3.26 Å away), and one S atom has moved 1.6 Å away from the defect's site, and two S have formed a bond of 2.08 Å. At a charge of +2, with one unpaired electron and 80% of the atoms' spin on two S, it has 2 S at 2.05 Å, where B had 4 S at 1.92 to 1.95 Å (of which 2 S are now 2.61 to 3.09 Å away), and lies 0.3 Å off the site, and one S atom has moved 1.5 Å away from the defect's site, and two S have formed a bond of 2.09 Å. At a charge of +1, it has 3 S at 2.11 to 2.15 Å, where B had 4 S at 1.92 to 1.95 Å (of which 1 S is now 2.66 Å away). At a charge of −1, it has 1 B at 1.88 Å and 1 S at 2.08 Å, where B had 4 S at 1.92 to 1.95 Å (of which 3 S are now 2.73 to 3.23 Å away), and lies 1.3 Å off the site, and one S atom has moved 2.0 Å away from the defect's site, and two S have formed a bond of 2.03 Å. At a charge of −3, it has 1 B at 1.84 Å, where B had 4 S at 1.92 to 1.95 Å (of which 4 S are now 2.64 to 3.35 Å away), and lies 1.6 Å off the site, and one S atom has moved 2.2 Å away from the defect's site, and two S have formed a bond of 2.08 Å. At a charge of 0 the defect has the localised hole. It is shared by two S, which close from 3.23 to 2.65 Å and hold 47% and 30% of its orbital.", "At a charge of −3 the defect can capture a hole from the valence-band top, which frees 2.14 eV. The atoms then move, by 3.7 amu^½ Å in mass-weighted distance, and give 0.52 eV to phonons, so the emission peaks at 1.62 eV. Of that relaxation, 0.17 eV is the correction for the cell's size, mostly for the ions' polarisation beyond it. The motion and its forces are only those within the cell. By the forces that set off that motion, the phonons' mean energy is 33 meV, and so the Huang–Rhys factor is 16. That makes the band 0.31 eV wide at half its height in the cold, and 0.41 eV at 300 K. The two states' parabolas cross 1.3 eV up, which is the classical barrier to capture without light. Any error in HSE06's gap passes into these energies. This capture is at the level (−2/−3), 2.14 eV above the valence-band top and 1.69 eV below the conduction-band bottom. That isn't among the levels above, since the state at a charge of −2 misses being stable by 0.04 eV where it comes nearest. In that state, with one unpaired electron and 77% of the atoms' spin on two S, it has 1 B at 1.86 Å, where B had 4 S at 1.92 to 1.95 Å (of which 4 S are now 2.69 to 3.30 Å away), and lies 1.5 Å off the site, and one S atom has moved 2.1 Å away from the defect's site, and two S have formed a bond of 2.05 Å. Stiff modes rule the phonons' mean energy, so the Huang–Rhys factor is a lower bound. In our tests in GaN, this method's emission peaks were 0.15 to 0.9 eV too low.", "That near the valence-band top, and at so high a charge, (+3/+2) may not lie in the gap at all, given the error of the correction for the cell's size.", "A separate search, for the crystal's doping limits, found this defect lower, with a formation energy at the valence-band top of 1.58 eV at a charge of +1, though perhaps on another site. So a stable charge or a level may be missing or wrong here.", "These numbers aren't settled, and are only for information. Counted from the valence-band top, the runs put the level (+1/0) at 0.78 eV.", "With the Fermi level less than 0.97 eV below the conduction-band bottom its energy is below zero, so it would form until it had pushed the Fermi level back.", "The size correction reaches 1.7 eV, so the energy at a charge of +3 is less sure. The level (+3/+2) lies inside r²SCAN's own valence band, and would leave the gap if it moved with that edge to HSE06's. The charge +1 is stable by only 0.10 eV, which is within this method's error, so it may not be stable at all. Only the nearest neighbours are listed, so longer bonds may be left out. HSE06 often makes so wide a gap too narrow, by a few tenths of an eV or, in the widest, by over 2 eV, so levels may lie further from one edge or both than is given, and one just inside the true gap may be missed. The edges' error also passes into the formation energies of charged states, and of those with a shallow or localised carrier."]}, "run_times": {"this_property": ["Our DFT code, r²SCAN single point (28 atoms, 20 k-points): 17 s on 4 vCPUs (AMD EPYC).", "Our DFT code, HSE06 single point with band energies (28 atoms, 12 k-points, bands at 1 k-point): 1.8 min on 16 vCPUs (AMD EPYC).", "Our DFT code, r²SCAN single point with band energies (28 atoms, 40 k-points, bands at 4 k-points): 12 s on 16 vCPUs (AMD EPYC).", "Our DFT code, r²SCAN DFPT Γ-point phonons, permittivity and Born charges with their ground state (28 atoms, 20 k-points, 80-point k-mesh for the density and further k-points of its own for the field's response): 2.5 min on 16 vCPUs (AMD EPYC).", "pydefect, finite-size charge corrections, 42 runs: 2 to 4 s each on 4 vCPUs, summing to 2.2 min.", "Its runs, timed or not, include those on the perfect crystal, and any on an element, but not those behind its hull of competing phases."]}}